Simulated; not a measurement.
{"formula": "Ti2RuPt", "space_group": "P4/mmm", "property": "electric field gradients and quadrupole couplings", "method": {"name": "r²SCAN", "program": "dft", "known_error": "These runs use's own PAW data, which differ from the ground state's."}, "notes": ["The gradients are for atoms at rest. Vzz is the tensor's principal value of largest size. A coupling is the size of eQVzz/h, for the isotope's tabulated quadrupole moment Q (Stone, IAEA, INDC(NDS)-0833, 2021).", "Spin–orbit coupling is left out, which can move the gradients at and beside Pt. In our tests it moved some heavy elements' by next to nothing, and Bi's in Bi₂Se₃ by over half.", "We haven't compared a gradient at Pt with measurement, so the known error doesn't cover it."], "caution": "Some of these results are doubtful; see the notes after them.", "values": {"sites": {"Ti": {"Vzz_1e21_V_per_m2": 0.22, "asymmetry": 0.0, "isotope": "49Ti", "quadrupole_coupling_size_MHz": 1.29, "highest_NQR_line_MHz": 0.276}, "Ru": {"Vzz_1e21_V_per_m2": -1.54, "asymmetry": 0.0, "isotope": "101Ru", "quadrupole_coupling_size_MHz": 17.2, "highest_NQR_line_MHz": 5.15}, "Pt": {"Vzz_1e21_V_per_m2": -11.1, "asymmetry": 0.0, "Vzz_axis": "along c (towards a neighbouring Ru)"}}}, "structure": {"cell": {"a": 3.178, "c": 5.953}, "sites": [["Ti", "2g", 0, 0, 0.2443], ["Ru", "1c", 0.5, 0.5, 0], ["Pt", "1d", 0.5, 0.5, 0.5]], "relaxed_in": "r²SCAN", "starting_structure": "a calculated one from the Alexandria database"}, "ground_state": {"method": "r²SCAN", "program": "dft", "energy_above_hull_meV_per_atom": 103, "magnetic_order": "none"}, "notes_on_the_results": {"notes": ["By Löwdin's projections in the DFT code, Pt's d orbitals hold 8.93 electrons, and dxy + dx²−y² − (dxz + dyz)/2 − dz² is +0.07, with z along the axis of Vzz. These counts move charge from anions to cations, so they compare only between sites with like neighbours, and to about 0.03 electron. A positive imbalance makes Vzz more positive, but uneven p orbitals, which aren't counted, often outweigh it.", "The gradient at Pt is what is left of large parts that cancel.", "At Ti and Ru, a coarser mesh of k-points may change the gradient by up to a quarter, or by 0.04 × 10²¹ V/m² where it is small."]}, "run_times": {"this_property": ["r²SCAN single point with electric field gradients (4 atoms, 16,250 k-points): 3.8 min on 4 vCPUs (Intel Xeon).", "r²SCAN single point with electric field gradients on a coarser k-mesh as a check (4 atoms, 6,498 k-points): 23 s on 4 vCPUs (Intel Xeon).", "r²SCAN single point (4 atoms, 3,584 k-points): 35 s on 4 vCPUs (Intel Xeon).", "Together these used 19 vCPU-minutes."]}}